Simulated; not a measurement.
{"formula": "BiC3N3H6S6", "space_group": "P-1", "property": "orbital make-up of the electronic states", "method": {"name": "r²SCAN+rVV10, with Löwdin's projections of the states", "program": "our DFT code", "known_error": "In our tests on 61 crystals, our DFT code and VASP agreed within 0.05 eV on a centre and 1 point on a share nine times in ten, but another choice of orbitals often changes a share by 10 to 60% of itself, and typically moves a centre by 0.1 eV, or by 0.3 for an early metal's d and 0.7 for a metal's p."}, "notes": ["Our DFT code projects the states on free atoms' orbitals, made orthogonal by Löwdin's method, and our own script averages over energy, so counts and shares are approximate.", "A shell's centre is the mean energy of the middle 80% of its filled states, over all its element's atoms, and its marks are the means around their 10% and 90% points. Its count includes its share of the bonds, so a formally empty shell has one too.", "Energies are from the valence-band top, and states are counted down to −12 eV, or −17 for Bi 6s. A shell may have gaps between its marks, so its centre is a mean and needn't be a level. Weight in a distant band can pull a mark far out, and the centre too.", "The shares of the highest filled and the lowest empty state are means over any states that are degenerate with them. Those within 0.3 eV can differ, since a flatter band nearby can outweigh that state.", "The rest of the states lies in shells that aren't named, such as most elements' outer s, or in no orbital, as between the atoms.", "These states are calculated without spin–orbit coupling, which would split Bi 6p.", "The remaining notes are on the crystal's structure and ground state.", "Without spin–orbit coupling, the gap in r²SCAN+rVV10 of a compound of Pb, Bi or Po can be far wider than the real one, as it is in PbTe and Bi₂Te₃.", "With spin–orbit coupling a gap in r²SCAN+rVV10 is usually too narrow, so it needn't be nearer the real one than the gap without."], "caution": "Some of these results are doubtful; see the notes after them.", "values": {"filled_shells": {"Bi 6s": {"electrons_per_atom": 2.0, "centre_eV": -9.48, "lower_mark_eV": -11.7, "upper_mark_eV": -2.9}, "Bi 6p": {"electrons_per_atom": 1.9, "centre_eV": -3.05, "lower_mark_eV": -6.4, "upper_mark_eV": -1.6}, "C 2p": {"electrons_per_atom": 2.0, "centre_eV": -5.2, "lower_mark_eV": -8.7, "upper_mark_eV": -3.5}, "N 2p": {"electrons_per_atom": 3.9, "centre_eV": -6.4, "lower_mark_eV": -9.9, "upper_mark_eV": -1.1}, "H 1s": {"electrons_per_atom": 0.5, "centre_eV": -8.23, "lower_mark_eV": -10.1, "upper_mark_eV": -3.9}, "S 3p": {"electrons_per_atom": 4.3, "centre_eV": -1.97, "lower_mark_eV": -5.7, "upper_mark_eV": -0.3}}, "shares_within_0.3_eV_of_the_valence_band_top_percent": {"S 3p": 92, "N 2p": 3, "Bi 6s": 2, "C 2p": 1, "the rest": 2}, "shares_within_0.3_eV_of_the_conduction_band_bottom_percent": {"Bi 6p": 29, "C 2p": 25, "S 3p": 22, "N 2p": 10, "H 1s": 2, "the rest": 12}, "shares_of_the_highest_filled_state_percent": {"S 3p": 94, "N 2p": 2, "Bi 6s": 2, "C 2p": 1, "the rest": 1}, "shares_of_the_lowest_empty_state_percent": {"Bi 6p": 37, "S 3p": 22, "C 2p": 19, "N 2p": 7, "H 1s": 1, "the rest": 13}}, "structure": {"cell": {"a": 5.82, "b": 8.232, "c": 12.393, "alpha": 104.29, "beta": 94.86, "gamma": 90.05}, "sites": [["Bi", "2i", 0.0383, 0.1429, 0.189], ["C", "2i", 0.1282, 0.472, 0.3842], ["C", "2i", 0.1495, 0.3289, 0.992], ["C", "2i", 0.357, 0.0821, 0.7384], ["N", "2i", 0.1794, 0.6272, 0.4434], ["N", "2i", 0.2003, 0.3902, 0.9081], ["N", "2i", 0.5146, 0.1874, 0.7202], ["H", "2i", 0.0654, 0.7204, 0.443], ["H", "2i", 0.0933, 0.3729, 0.8373], ["H", "2i", 0.3161, 0.6473, 0.5024], ["H", "2i", 0.3421, 0.4657, 0.9143], ["H", "2i", 0.3418, 0.7817, 0.2261], ["H", "2i", 0.478, 0.2549, 0.6632], ["S", "2i", 0.1002, 0.0481, 0.6574], ["S", "2i", 0.1031, 0.7895, 0.0238], ["S", "2i", 0.1298, 0.5648, 0.699], ["S", "2i", 0.3099, 0.3121, 0.3907], ["S", "2i", 0.3251, 0.3714, 0.113], ["S", "2i", 0.4185, 0.9805, 0.8423]], "relaxed_in": "r²SCAN+rVV10", "starting_structure": "a calculated one from the Materials Project"}, "ground_state": {"method": "r²SCAN+rVV10", "program": "our DFT code", "energy_above_hull_meV_per_atom": 88, "magnetic_order": "none"}, "notes_on_the_results": {"notes": ["What a shell has below the lowest energy that is counted, as in the 2s bands of N, O and F, is left out, so its count can be short. That limit may run through a band here, so the marks and centres of H 1s may depend on it."]}, "run_times": {"this_property": ["Our DFT code, r²SCAN+rVV10 single point with density of states (38 atoms, 60 k-points, 350-point k-mesh for the density of states): 92 s on 16 vCPUs (AMD EPYC)."]}}